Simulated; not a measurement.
{"formula": "Zn2SnGeP4", "space_group": "I-4", "property": "band gap", "method": {"name": "HSE06, without phonons or spin–orbit coupling, but for the values that name the coupling", "program": "dft", "known_error": "In our tests on 150 semiconductors to which it gave 1 to 4 eV, HSE06 missed the measured gap by 0.3 eV on average, and was up to about 1 eV too narrow in ionic ones."}, "notes": ["The change that spin–orbit coupling makes to the gap is from HSE06 made self-consistent with it.", "Coordinates of k are in the reciprocal axes of the conventional cell."], "values": {"band_gap_eV": 1.89, "gap_type": "indirect", "valence_top_at": "Γ", "conduction_bottom_at": "zone-boundary point k = (0.5, 0.5, 0)", "least_direct_gap_eV": 2.02, "least_direct_gap_at": "Γ", "band_gap_with_spin_orbit_eV": 1.85, "least_direct_gap_with_spin_orbit_eV": 1.98}, "structure": {"cell": {"a": 5.548, "c": 11.037}, "sites": [["Zn", "2a", 0, 0, 0], ["Zn", "2c", 0, 0.5, 0.25], ["Sn", "2b", 0, 0, 0.5], ["Ge", "2d", 0, 0.5, 0.75], ["P", "8g", 0.2349, 0.2417, 0.8694]], "relaxed_in": "r²SCAN", "starting_structure": "a calculated one from the Open Quantum Materials Database"}, "ground_state": {"method": "r²SCAN", "program": "dft", "energy_above_hull_meV_per_atom": 7, "band_gap_eV": 1.4, "band_gap_with_spin_orbit_eV": 1.38, "magnetic_order": "none"}, "run_times": {"this_property": ["HSE06 single point with band energies, 2 runs (8 atoms): 20 s (3×3×3 k-mesh, bands at 1 k-point) and 96 s (5×5×5 k-mesh, bands at 3 k-points) on 16 vCPUs (AMD EPYC).", "HSE06+SOC single point with band energies (8 atoms, 3×3×3 k-mesh, bands at 1 k-point): 42 s on 16 vCPUs (AMD EPYC).", "Together these used 42 vCPU-minutes."]}}